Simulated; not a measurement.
{"formula": "Au2In2Se3S", "space_group": "C2", "property": "refractive index and optical absorption", "method": {"name": "r²SCAN+rVV10 by independent particles, moved to HSE06's gap, without excitons, local fields, phonons or spin–orbit coupling", "program": "dft", "known_error": "In our tests on 54 crystals with direct gaps over 1.2 eV, it missed the refractive index measured below the gap by 3% on average, while Abbe numbers were about a quarter too high, and absorption near the edge was often only half the measured."}, "notes": ["If p, d or f levels of Au form a band edge, spin–orbit coupling mixes them, which can shrink the spread between polarisations.", "The onsets share the error of HSE06's gap. In our tests on 150 semiconductors to which it gave 1 to 4 eV, HSE06 missed the measured gap by 0.3 eV on average, and was up to about 1 eV too narrow in ionic ones.", "The remaining notes are on the crystal's structure and ground state.", "The gap in r²SCAN+rVV10 is typically 20 to 30% too narrow, by our tests.", "With spin–orbit coupling a gap in r²SCAN+rVV10 is usually too narrow, so it needn't be nearer the real one than the gap without."], "caution": "The crystal's structure or ground state is in some doubt; see the notes after the results.", "values": {"refractive_index_at_long_wavelengths": 2.8, "electronic_permittivity": 7.82, "refractive_index_at_589_nm": 3.19, "refractive_index_at_589_nm_by_polarisation": {"at 8° from a": 3.09, "along b": 3.13, "nearly perpendicular to the ab plane": 3.33}, "birefringence_at_long_wavelengths": 0.143, "birefringence_at_589_nm": 0.238, "abbe_number": null, "onset_of_direct_absorption_at_1_per_μm_eV": 2.24, "onset_above_band_gap_eV": 0.21, "onset_of_direct_absorption_at_10_per_μm_eV": 2.69, "direct_absorption_at_589_nm_per_μm": 0, "efficiency_of_an_ideal_solar_cell_0.5_μm_thick_by_direct_absorption_percent": 15.8}, "structure": {"cell": {"a": 12.524, "b": 6.088, "c": 6.197, "beta": 118.8}, "sites": [["Au", "4c", 0.1295, 0, 0.6977], ["In", "4c", 0.1294, 0.489, 0.3454], ["Se", "2a", 0, 0.2223, 0], ["Se", "4c", 0.269, 0.3067, 0.778], ["S", "2b", 0, 0.7012, 0.5]], "relaxed_in": "r²SCAN+rVV10", "starting_structure": "a calculated one from the Open Quantum Materials Database"}, "ground_state": {"method": "r²SCAN+rVV10", "program": "dft", "energy_above_hull_meV_per_atom": 67, "magnetic_order": "none"}, "notes_on_the_results": {"notes": ["Every transition is moved up by 0.52 eV, which makes the least direct gap 2.17 eV, as in HSE06. The band gap in HSE06 is 2.04 eV, and without phonons nothing is absorbed between the two.", "The transition across r²SCAN+rVV10's least direct gap, at Γ, is allowed: its Kane energy 2|p|²/m is 1.16 eV, as a mean over polarisations.", "Some polarisation reaches 1 per μm at 2.17 eV, and at 2.48 eV all of them do, a spread of 0.30 eV. The first polarisation lies nearly perpendicular to the bc plane and the last along b, 90° apart.", "Up to 9 eV, the mean ε₂, smoothed by 0.1 eV, has peaks of 9.6 at 4.6 eV and 9.5 at 6.2 eV.", "The mean index rises by 0.4348 from 656 to 486 nm, for an Abbe number of 5.0, which doesn't count, since the crystal absorbs at or near those wavelengths.", "Sunlight (AM1.5G) offers 13.8 mA/cm² above the band gap of 2.04 eV, of which a film 500 nm thick on a mirror, with no reflection at its front, absorbs 9.9 by direct transitions. With only the radiative loss of a perfect absorber with that gap, a film's efficiency would be 15.8%.", "Spin–orbit coupling, which is left out, narrows the band gap by 0.10 eV, but hardly changes the least direct one.", "The remaining notes are on the crystal's structure and ground state.", "The crystal's relaxation moved far from the starting structure."]}, "run_times": {"this_property": ["HSE06 single point with band energies (8 atoms, 48 k-points, bands at 7 k-points): 27 s on 16 vCPUs (AMD EPYC).", "r²SCAN+rVV10 single point with independent-particle optics (8 atoms, 75 k-points, 97 bands, k·p interpolation between the k-points): 69 s on 4 vCPUs (AMD EPYC).", "r²SCAN+rVV10 single point with independent-particle optics (8 atoms, 75 k-points, 1 k-point for the optics, 15 empty bands): 53 s on 4 vCPUs (AMD EPYC).", "Together these used 15 vCPU-minutes."]}}